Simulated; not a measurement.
{"formula": "Ce5Tl3", "space_group": "I4/mcm", "property": "surface energy and work function", "of": {"face": "(1 1 0)", "termination": "half a plane of Tl, with 2 Ce at 1.22 Å beneath it as cut"}, "method": {"name": "r²SCAN on a slab", "program": "dft", "known_error": "In our r²SCAN tests on four faces of Fe and Ni, work functions were 0.25 to 1.0 eV too low, and Fe's mean surface energy matched measurement; other magnets' are untested."}, "notes": ["The slab was started in the crystal's magnetic order, and no other was tried at the face.", "Its f electrons can settle in other orbitals than the crystal's, which isn't checked directly. In our tests that moved a metal's surface energy by about 0.1 J/m², and made an oxide's far too high.", "The surface stress is rough: in our test on one face of a metal, it went from 0.8 to 1.9 N/m with the mesh and the thickness.", "The moments are sizes, for each element's outermost atoms, however deep those lie. Each is within a sphere whose radius is about 0.4 of its atom's shortest bond, so a change in that bond at the face changes the value by that alone.", "The cut leaves half of one plane on each side, and a face that ends in a whole plane can have very different values.", "The cut breaks 21.6 Ce–Tl (3.33 to 3.41 Å), 7.2 Ce–Ce (3.93 Å) and 1.8 Tl–Tl (3.08 Å) bonds per nm², for the two new faces together.", "The slab is bare and stoichiometric. A learned potential (PET-OMat) chose its cut and starting positions, from which r²SCAN relaxed it, with its middle held. A reconstruction may have been missed, and no other thickness was tried.", "The values leave out spin–orbit coupling.", "The remaining notes are on the crystal's structure and ground state.", "r²SCAN leaves the 4f electron of trivalent Ce at the Fermi level, which can make an insulator a metal. A partly filled 4f shell has several states in r²SCAN, and a calculation can end in one that is up to 0.1 eV per atom above the lowest.", "r²SCAN can give a metal moments that are too large, or that the real one lacks, and can choose the wrong order."], "caution": "Some of these results are doubtful; see the notes after them.", "structure": {"cell": {"a": 12.742, "c": 6.167}, "sites": [["Ce", "4b", 0, 0.5, 0.25], ["Ce", "16k", 0.0866, 0.222, 0], ["Tl", "4a", 0, 0, 0.25], ["Tl", "8h", 0.1598, 0.6598, 0]], "relaxed_in": "r²SCAN", "starting_structure": "a calculated one from the Open Quantum Materials Database", "slab": {"atoms": 64, "thickness_A": 18.0, "surface_cell": {"a": 9.52, "b": 12.33, "gamma": 108.9}}}, "values": {"surface_energy_J_per_m2": 1.03, "work_function_eV": 3.3, "tensile_surface_stress_averaged_over_directions_N_per_m": 1.2, "outer_atoms_move_out_from_slab_middle_A": {"Tl": -0.81}, "moment_within_spheres_of_topmost_atoms_μB": {"Ce": 1.4}, "their_moment_within_spheres_in_the_crystal_μB": {"Ce": 1.15}}, "ground_state": {"method": "r²SCAN", "program": "dft", "energy_above_hull_meV_per_atom": 0, "magnetic_order": "ferromagnetic"}, "notes_on_the_results": {"notes": ["Those differ slightly, which adds to the error of any difference between the runs, and can by itself fail a check.", "Relaxing moves Tl atoms by up to 1.7 Å, so the values are of a face that has rearranged, and may no longer end as it was cut.", "The final run, on a finer mesh than the relaxation's, leaves forces of up to 0.08 eV/Å, so the moves are rough.", "Another cut of this face gives 1.05 J/m².", "The remaining notes are on the crystal's structure and ground state.", "Learned potentials relaxed some other structures of this formula and put them higher, and DFT didn't calculate them, so one may still be lower."]}, "run_times": {"this_property": ["The learned potential PET-OMat, first guess at the structure, which DFT may not use (16 atoms): 12 s on 4 vCPUs (AMD EPYC).", "The learned potential PET-OMat, screening and relaxations of candidate slabs, 4 runs (at most 96 atoms): from 1.7 min (1 face) to 12 min (12 faces) on 16 vCPUs (AMD EPYC), summing to 21 min.", "r²SCAN relaxation in a fixed cell, 5 runs (spin-polarised, cell with vacuum): from 22 min (32 atoms, 16 k-points, 23 steps) to 64 min (64 atoms, 12 k-points, 13 steps) on 16 vCPUs, summing to 3.2 h.", "r²SCAN single point, 8 runs (spin-polarised): from 8.7 min (16 atoms, 480 k-points) to 54 min (32 atoms, 36 k-points, cell with vacuum) on 16 vCPUs, summing to 2.7 h.", "r²SCAN single point (16 atoms, 432 k-points, spin-polarised): 21 min on 16 vCPUs (Intel Xeon).", "Together these used 106 vCPU-hours.", "These runs were for 5 cuts of its faces together."]}}